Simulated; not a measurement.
{"formula": "Na2AgMgF6", "space_group": "P2_1/c", "property": "effective masses", "method": {"name": "r²SCAN without spin–orbit coupling or phonons, as the bare bands' conductivity masses, averaged over each edge's carriers at 300 K", "program": "The DFT code and BoltzTraP2 26.3.1"}, "notes": ["A carrier's mass is the harmonic mean over directions.", "The distance to the next band is the least at one k-point, among the states within 0.1 eV of the edge.", "The moments are held in their order, which a real crystal may have lost at 300 K. Another order, even of nearly the same energy, can halve or double a heavy mass.", "Values are capped at 50 mₑ. A heavier mass is only rough, and the interpolation's noise can make it far too light.", "The remaining notes are on the crystal's structure and ground state.", "r²SCAN can choose the wrong magnetic order, or give one to a crystal that really has none."], "caution": "Some of these results are doubtful; see the notes after them.", "structure": {"cell": {"a": 5.32, "b": 5.599, "c": 9.914, "beta": 122.31}, "sites": [["Na", "4e", 0.2239, 0.0607, 0.7441], ["Ag", "2a", 0, 0, 0], ["Mg", "2d", 0.5, 0, 0.5], ["F", "4e", 0.1409, 0.1935, 0.4406], ["F", "4e", 0.2304, 0.7102, 0.4191], ["F", "4e", 0.4128, 0.0645, 0.2861]], "relaxed_in": "r²SCAN", "starting_structure": "a calculated one from the Alexandria database"}, "values": {"electron_mass_mₑ": "over 50", "electron_masses_by_direction_mₑ": {"along a": "over 50", "along b": "over 50", "normal to the ab plane": "over 50"}, "electron_density_of_states_mass_mₑ": 29, "effective_density_of_conduction_states_at_300_K_per_cm3": 3.9e+21, "distance_to_the_next_conduction_band_of_its_spin_eV": 0.0, "hole_mass_mₑ": "over 50", "hole_masses_by_direction_mₑ": {"at 12° from the normal to the ab plane": "over 50", "at 12° from a": "over 50", "along b": "over 50"}, "hole_density_of_states_mass_mₑ": 34, "effective_density_of_valence_states_at_300_K_per_cm3": 5e+21, "distance_to_the_next_valence_band_of_its_spin_eV": 0.0}, "ground_state": {"method": "r²SCAN", "program": "dft", "energy_above_hull_meV_per_atom": 30, "magnetic_order": "antiferromagnetic"}, "notes_on_the_results": {"notes": ["Electrons: 59 mₑ along a, 340 along b and 3900 normal to the ab plane, with a harmonic mean of 150. Their density-of-states mass, with all bands and valleys, is 29.1 mₑ. Two bands of one spin meet at the edge, to within 5 meV.", "Holes: 220 mₑ at 12° from the normal to the ab plane, 480 at 12° from a and 9700 along b, with a harmonic mean of 450. Their density-of-states mass, with all bands and valleys, is 34.0 mₑ. At the edge's own wavevector, the next band of its spin lies 0.02 eV lower. Among the states within 0.1 eV of the edge, that vertical distance falls to zero.", "The gap of these bands, 1.32 eV, is well under HSE06's, 3.15, so their edges may be other states than the real ones, or have other shapes.", "The magnetic cell is twice as large as the crystal's primitive cell. That folds the bands, so the next band can be the same one, brought from another wavevector.", "The interpolation failed our checks on a uniform k-mesh of 108 points, so these masses are from one of 2,156, with any finer points near the band edges.", "The remaining notes are on the crystal's structure and ground state.", "Without a U, the gap in r²SCAN of a compound with moments on an open d shell can be several times too narrow."], "on_the_method": {"known_error": "We have no test on magnets or on bands as narrow as its electrons' and holes', whose masses depend strongly on the functional, and whose real carriers often hop as small polarons."}}, "run_times": {"this_property": ["r²SCAN single point with band energies, 29 runs (40 atoms, 96 k-points, spin-polarised): from 67 s (bands at 1 k-point) to 8.5 min (bands at 160 k-points) on 16 vCPUs, summing to 2.1 h.", "BoltzTraP2, band interpolation and Boltzmann transport, 4 runs (40 atoms, 16 bands): from 4 s (38 irreducible k-points) to 9 s (825 irreducible k-points) on 4 vCPUs (Intel Xeon), summing to 22 s.", "Together these used 34 vCPU-hours."]}}